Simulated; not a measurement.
{"formula": "SrS4O13", "space_group": "C2/c", "property": "point defect", "of": {"defect": "Sr vacancy"}, "method": {"name": "r²SCAN supercell at one k-point, searched from several starting structures in PBEsol, corrected for its size, and set against HSE06's band edges", "program": "VASP 6.6.1, with our DFT code for the band edges and the permittivity, and pydefect 0.10.1 for the correction"}, "notes": ["Charges from +2 to −2 were calculated, in a supercell of 108 atoms whose images lie 11.6 Å apart. There, at one mean-value k-point, away from Γ, VASP relaxed 47 defect structures with PBEsol, and then, with r²SCAN, the best at each charge that the defect held. A relaxation stops, often at its first step in the second functional, once it is predicted to gain under 4 meV more in the first or 8 meV in the second, and that gain is counted. One that runs out of steps may have up to 50 meV left. The size correction (after Kumagai and Oba) uses a static permittivity of 6.2 to 7.8 by axis.", "Only the nearest neighbours are listed, so longer bonds may be left out.", "The remaining notes are on the crystal's structure and ground state.", "The gap in r²SCAN is typically 20 to 30% too narrow, by our tests."], "caution": "Some of these results are doubtful; see the notes after them.", "structure": {"cell": {"a": 9.079, "b": 11.556, "c": 9.392, "beta": 98.34}, "sites": [["Sr", "4e", 0, 0.1926, 0.25], ["S", "8f", 0.1006, 0.3307, 0.8845], ["S", "8f", 0.2389, 0.0534, 0.5778], ["O", "4e", 0, 0.6045, 0.25], ["O", "8f", 0.006, 0.2611, 0.9577], ["O", "8f", 0.1254, 0.0072, 0.1388], ["O", "8f", 0.1456, 0.4373, 0.9756], ["O", "8f", 0.1537, 0.3837, 0.3256], ["O", "8f", 0.1987, 0.1017, 0.4371], ["O", "8f", 0.2223, 0.2775, 0.8298]], "relaxed_in": "r²SCAN", "starting_structure": "a guess, made by putting other elements into another crystal's structure, and relaxing or resizing it with learned potentials"}, "values": {"stable_charges": null, "transition_levels": null, "formation_energy_with_fermi_level_at_valence_band_top_eV": null, "formation_energy_with_fermi_level_in_mid_gap_eV": null}, "ground_state": {"method": "r²SCAN", "program": "our DFT code", "energy_above_hull_meV_per_atom": 0, "magnetic_order": "none"}, "notes_on_the_results": {"notes": ["The band edges are HSE06's, by our DFT code, 7.0 eV apart. Aligned by the mean electrostatic potential, HSE06's valence-band top lies 0.87 eV below r²SCAN's, and its conduction-band bottom 0.55 eV above r²SCAN's, whose gap is 5.63 eV with the supercell's settings. Unless it is said below, a deep level stays put while those edges move, so its depth changes by that edge's shift.", "The defect's levels aren't settled, since at a charge of −1 a run didn't finish or didn't settle.", "The study goes on without counting those runs of the defect, so none of the numbers below is settled. As the Fermi level rises through the gap, the defect's charge goes from +2 to 0, then −1, then −2. (+2/0) isn't settled: at a charge of 0, a further hole may well be held like the one before it, but this method can't show by how much. The charge of +2 may not be stable at all, since the state at a charge of 0 may lie lower. (0/−1) isn't settled: at a charge of 0, a further hole may well be held like the one before it, but this method can't show by how much. (−1/−2) lies 2.52 eV above the valence-band top and 4.52 eV below the conduction-band bottom: its hole traps itself on a pair of O that were 2.45 Å apart. That comes from the closed shell's own orbital, counted from the band edge, which avoids the self-interaction that spreads such a carrier. This level moves with that edge, so HSE06's shift is no part of its depth.", "At a charge of −2, its 10 nearest O (at first 2.55 to 2.87 Å away) move by up to 0.2 Å outwards. At a charge of +2, one O atom nearby moves 1.4 Å, and then has 1 O at 1.47 Å and 1 S at 1.65 Å, while 9 other O atoms move 0.7 to 1.3 Å, and 4 atoms have between them formed 2 O–O bonds of 1.47 to 1.50 Å. At a charge of −1 the defect has the trapped hole. It is shared by two O, which close from 2.45 to 2.29 Å and hold 62% and 27% of its orbital. Another bond of 1.92 Å, between one O and one S, shortens by 0.27 Å.", "Formation energy, not settled: −0.63 eV with the Fermi level in mid-gap (3.33 eV at the valence-band top and −7.68 eV at the conduction-band bottom), under the conditions of growth that favour the defect most, with a chemical potential, counted from the element at 0 K, of −9.75 eV for Sr, in equilibrium with O₂ gas at 1000 K and 1 bar and solid SO₃ from the Materials Project. Under the conditions that favour it least, it costs 0.41 eV more. Where the energy is below zero, the defect would form until it had moved the Fermi level.", "At a charge of −1 the defect can capture an electron from the conduction-band bottom, which frees 4.52 eV. Its luminescence isn't settled, since its levels aren't, so these numbers are only for information. The atoms then move, by 4.1 amu^½ Å in mass-weighted distance, and give 1.55 eV to phonons, so the emission peaks at 2.97 eV. Of that relaxation, 0.44 eV is the correction for the cell's size, mostly for the ions' polarisation beyond it. The motion and its forces are only those within the cell. By the forces that set off that motion, the phonons' mean energy is 84 meV, and so the Huang–Rhys factor is 18. That makes the band 0.85 eV wide at half its height in the cold, and 0.88 eV at 300 K. The two states' parabolas cross 1.4 eV up, which is the classical barrier to capture without light. Any error in HSE06's gap passes into these energies.", "At a charge of +2, +1, 0 and −1 at least one starting structure didn't settle, or rearranged the whole cell, and is left out. At a charge of 0 or above, the vacancy's holes can bond the anions around it in many ways. So further starting structures brought those anions together, or moved one towards the empty site. The most promising new structures, if any, were also relaxed in r²SCAN, and count where it finds them clearly lower. A still lower one isn't ruled out.", "These further numbers aren't settled. A state at a charge of +1 isn't counted, since this method can't put a further, loosely held hole on the same footing as the trapped first one. If it is counted, then by r²SCAN's own states, at +2, +1, 0, −1 and −2, without the trapped one, (+2/0) lies 0.42 eV above the valence-band top, the metastable (+2/+1) lies 0.80 eV above the valence-band top, (0/−2) lies 1.12 eV above the valence-band top and the metastable (0/−1) lies 1.47 eV above the valence-band top. A carrier in a wide orbital is counted from its band edge there, and moves with it from r²SCAN to HSE06. The energy of so spread a hole depends on the cell. At its one k-point, the perfect crystal's highest filled level lies 0.02 eV below the valence-band top."], "on_the_method": {"known_error": "This sort of defect wasn't checked systematically, but donors' levels deeper than 0.1 eV were 0.4 eV from measured ones on average, and anion vacancies' 0.6 eV; formation energies were 0.5 eV off for Schottky and Frenkel pairs, nearly all in halides, and a like calculation of neutral oxygen vacancies was 0.8 eV off."}}, "run_times": {"this_property": ["Our DFT code, r²SCAN single point (36 atoms, 18 k-points): 24 s on 4 vCPUs (Intel Xeon).", "Our DFT code, HSE06 single point with band energies (36 atoms, 12 k-points, bands at 1 k-point): 69 s on 16 vCPUs (AMD EPYC).", "Our DFT code, r²SCAN single point with band energies (36 atoms, 45 k-points, bands at 4 k-points): 15 s on 16 vCPUs (Intel Xeon).", "Our DFT code, r²SCAN DFPT Γ-point phonons, permittivity and Born charges with their ground state (36 atoms, 18 k-points, further k-points of its own for the field's response): 98 s on 16 vCPUs (Intel Xeon).", "pydefect, finite-size charge corrections, 29 runs: 2 to 6 s each on 4 vCPUs, summing to 83 s.", "Its runs, timed or not, include those on the perfect crystal, and any on an element, but not those behind its hull of competing phases."]}}